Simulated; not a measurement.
{"material": "amorphous Zr₆₄Ti₃₆ oxide", "nominal_atomic_percent": {"O": 66.67, "Ti": 12.0, "Zr": 21.33}, "how_its_cells_were_made": "The learned potential PET-MAD-S 1.6 cooled 6 melts of about 100 atoms (starting temperature 3500 to 4100 K) at 78 to 250 K/ps, with its pressure corrected to DFT's, to 45% of their starting temperature, and then to 300 K in a few ps. VASP, in r²SCAN+rVV10 without spin, then relaxed each glass's atoms and volume at 0 K. Springs kept the hot anions from pairing. So fast a quench leaves more disorder than a real glass has, and the composition may really crystallise or unmix.", "cells": 6, "density": {"method": "The volume that VASP's r²SCAN+rVV10 gave after the learned potential's quench.", "known_error": "It was 4% from the measured density (root mean square) in 45 oxide glasses and dense films.", "g_per_cm3": 4.98}, "thermal_conductivity": {"method": "Calculated by the harmonic theory of Allen and Feldman, in r²SCAN+rVV10 without spin, by our plane-wave PAW DFT code. That relaxed each cell's atoms again at its volume, to 0.003 eV/Å, and found its force constants by perturbation theory, at 500 eV and Γ. They were interpolated to 4×4×4 wavevectors, with the long-ranged forces of the Born charges. A mode's diffusivity sums its couplings to the others by the heat flux, and we gave that sum's delta function a Gaussian's standard deviation of 1.2 meV, which is four spacings of the lower half of the modes. The modes have Bose–Einstein statistics, and the structure is frozen at every temperature. Anharmonicity, the long free paths of sound waves, any electrons' heat and a film's interfaces are left out.", "known_error": "It usually reads low, and it failed its check on films. For about 55 bulk oxide glasses at room temperature, it gave a median 0.8 of the measured value, and 0.65 to 1.1 for eight in ten. About a quarter of those were measured as diffusivities, which we multiplied by our own heat capacities. For 19 oxide and nitride films the median was 0.8 too, but that range was 0.5 to 1.6, and it predicted the changes between one laboratory's films no better than assuming none. In–Zn and In–Ga–Zn oxides read 0.45 to 0.75, and no oxide of Hf or Zr could be checked. Other temperatures are nearly unchecked, and the cold values can be much lower still, as Si₃N₄'s was at 100 K.", "numerical_tests": "In tests on three to fourteen oxide cells each, other k-points, a higher cutoff or HSE06 moved the value at 300 K by under 2%. Twice the atoms moved Al₂O₃'s by 2%, and SiO₂'s by −1 ± 8%. VASP's force constants, with our own sum, agreed within 3% in two cells.", "cautions": ["Some of these results are doubtful; see the notes after them."], "at_300_k_w_per_m_k": 1.11, "its_standard_error_over_the_cells": 0.01, "by_cell_at_300_k_w_per_m_k": {"1": 1.08, "2": 1.08, "3": 1.1, "4": 1.13, "5": 1.09, "6": 1.16}, "thermal_diffusivity_at_300_k_mm2_per_s": 0.429, "by_temperature_w_per_m_k": {"100 K": 0.507, "150 K": 0.739, "200 K": 0.906, "250 K": 1.02, "300 K": 1.11, "400 K": 1.21, "500 K": 1.27, "600 K": 1.31}, "notes_on_the_results": {"cautions": ["In cell 1, some interpolated modes away from Γ are imaginary, and are left out."]}}, "minimum_thermal_conductivity": {"method": "Cahill and Pohl's formula, for comparison, with the speeds of sound from Voigt's averages of VASP's r²SCAN+rVV10 elastic constants. For those a learned potential proposed how the ions follow a strain.", "known_error": "For about 75 oxides and nitrides, the value at 300 K was a median 1.0 times the measured one, and 0.7 to 1.6 for eight in ten. Such cells' Young's moduli average about a fifth under the measured ones, so the speeds are probably a tenth low.", "longitudinal_and_transverse_speeds_km_per_s": [6.23, 3.28], "at_300_k_w_per_m_k": 1.1, "at_high_temperature_w_per_m_k": 1.4}, "thermodynamics": {"method": "Our harmonic sums over the same r²SCAN+rVV10 modes of our DFT code, at constant volume.", "known_error": "They weren't checked against measurements. They leave out anharmonicity, expansion, the glass transition and the configurational entropy.", "heat_capacity_j_per_g_k": {"100 K": 0.191, "150 K": 0.309, "200 K": 0.401, "250 K": 0.469, "300 K": 0.519, "400 K": 0.582, "500 K": 0.618, "600 K": 0.639}, "vibrational_entropy_at_300_k_j_per_k_and_mole_of_atoms": 18.0, "zero_point_energy_mev_per_atom": 70.8}, "vibrations": {"method": "Our sums over the same harmonic r²SCAN+rVV10 modes and Allen–Feldman diffusivities of our DFT code, with the cells pooled. A participation ratio is 1 where all atoms share a mode's energy equally.", "known_error": "They weren't checked against measurements. In four cells of various glasses, VASP's wavenumbers agreed within about 5 cm⁻¹ (root mean square). So small a cell describes the lowest band poorly, and overstates a localised mode's participation ratio.", "columns": ["per cent of the modes", "their mean diffusivity in mm²/s", "per cent of the conductivity at 300 K", "their mean participation ratio at Γ", "per cent of the infrared intensity at Γ, by the Born charges of every cell"], "by_wavenumber_per_cm": {"0 to 50": [0.9, 1.377, 3.8, 0.23, 0.1], "50 to 100": [4.5, 0.7, 9.8, 0.29, 0.8], "100 to 150": [7.9, 0.548, 13.2, 0.33, 1.6], "150 to 200": [9.0, 0.502, 13.2, 0.39, 3.4], "200 to 250": [9.0, 0.462, 11.8, 0.44, 6.8], "250 to 300": [9.0, 0.414, 10.1, 0.47, 11.2], "300 to 350": [8.5, 0.379, 8.3, 0.48, 12.2], "350 to 400": [8.2, 0.347, 6.8, 0.46, 12.5], "400 to 450": [7.8, 0.343, 6.0, 0.44, 11.9], "450 to 500": [7.5, 0.313, 4.8, 0.41, 10.9], "500 to 550": [6.5, 0.289, 3.6, 0.36, 9.2], "550 to 600": [5.3, 0.303, 2.8, 0.32, 5.9], "600 to 650": [4.0, 0.288, 1.8, 0.29, 4.6], "650 to 700": [2.9, 0.309, 1.3, 0.32, 2.4], "700 to 750": [3.2, 0.333, 1.3, 0.3, 1.9], "750 to 800": [2.8, 0.279, 0.9, 0.23, 1.8], "800 to 850": [2.1, 0.249, 0.5, 0.13, 1.7], "850 to 900": [0.7, 0.203, 0.1, 0.07, 0.8], "900 to 950": [0.2, 0.204, 0.0, 0.05, 0.2]}}, "dielectric_response": {"method": "Perturbation theory in r²SCAN+rVV10 by our DFT code, on a shifted 2×2×2 mesh, with the ions' part from the harmonic modes at Γ. One soft mode can dominate that part in a cell, so these are medians over every cell.", "known_error": "These weren't themselves checked against measurements. In 356 oxide cells both constants were a median 2% above those of a method in VASP, whose static constant erred by about 25% against measured oxides. That one was 1.6 to 1.8 times too high for five of nine films with much La or Zr, and only 0.4 to 0.6 of the four highest measured constants, those of Nb₂O₅, SrTa₂O₆, LaLuO₃ and a bismuth borate.", "electronic_dielectric_constant": 5.04, "static_dielectric_constant": 26.4, "mean_born_charges_e": {"O": -2.62, "Ti": 4.99, "Zr": 5.37}}, "notes_on_the_results": {"remarks": ["1 of the 6 melts showed Bragg peaks at first, and ended amorphous only when cooled again, faster."]}, "run_times": ["r²SCAN+rVV10 relaxation, perturbation theory with a field and Allen–Feldman sums in our DFT code, 6 runs (99 to 102 atoms): 457 to 1,198 s each on 16 vCPUs (AMD EPYC, Intel Xeon)."]}